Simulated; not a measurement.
{"material": "amorphous Hf₅₄Si₂₅Al₂₁ oxynitride with 30% N", "nominal_atomic_percent": {"Al": 7.93, "Hf": 20.39, "N": 18.67, "O": 43.56, "Si": 9.44}, "how_its_cells_were_made": "The learned potential PET-MAD-S 1.6 cooled 6 melts of about 99 atoms (starting temperature 4000 to 4500 K) at 89 to 98 K/ps, with its pressure corrected to DFT's, to 45% of their starting temperature, and then to 300 K in a few ps. VASP, in r²SCAN+rVV10 without spin, then relaxed each glass's atoms and volume at 0 K. Springs kept the hot anions from pairing. So fast a quench leaves more disorder than a real glass has, and the composition may really crystallise or unmix.", "cell": "Number 3 of 6. One cell's values scatter about the glass's.", "atoms_in_the_cell": {"Al": 8, "Hf": 21, "N": 20, "O": 44, "Si": 10}, "structure": {"method": "A learned potential's quench, last relaxed in r²SCAN+rVV10 by our DFT code.", "cubic_cell_side_angstrom": 10.768, "positions_angstrom": {"Al": [[5.72, 4.14, 6.4], [7.69, 5.03, 1.35], [6.02, 0.96, 5.13], [3.56, 5.18, 3.82], [3.08, 0.63, 3.44], [0.82, 9.42, 6.67], [10.03, 2.19, 1.09], [9.11, 0.77, 5.53]], "Hf": [[2.07, 9.46, 9.69], [4.89, 5.11, 9.81], [6.91, 10.6, 8.05], [10.6, 4.08, 9.15], [1.42, 1.87, 6.64], [0.78, 4.88, 1.59], [9.32, 6.42, 3.32], [9.34, 4.0, 6.04], [5.32, 2.86, 1.64], [10.29, 9.6, 1.07], [1.85, 7.86, 2.45], [8.47, 8.12, 8.58], [6.39, 5.42, 3.95], [10.1, 0.76, 8.96], [2.48, 2.43, 9.91], [4.42, 10.58, 0.87], [4.56, 7.02, 6.28], [7.43, 3.02, 9.4], [7.2, 8.04, 0.87], [7.17, 0.1, 2.51], [4.99, 8.58, 3.5]], "N": [[6.41, 9.89, 4.35], [0.55, 6.46, 2.85], [0.32, 5.88, 10.26], [6.12, 7.3, 4.94], [10.59, 0.65, 0.18], [9.88, 5.68, 5.15], [6.55, 4.06, 0.27], [6.7, 8.93, 9.48], [7.96, 4.35, 3.08], [0.83, 2.36, 8.57], [4.98, 6.89, 8.23], [5.75, 9.28, 1.75], [8.73, 8.19, 4.32], [6.49, 1.92, 3.55], [4.5, 5.15, 5.45], [0.06, 3.12, 2.49], [5.64, 3.93, 8.25], [7.05, 6.58, 2.32], [0.32, 9.32, 2.99], [2.18, 10.66, 6.49]], "O": [[5.37, 2.36, 6.27], [2.88, 0.53, 10.34], [2.21, 4.2, 3.33], [0.65, 9.98, 8.39], [1.1, 3.43, 0.11], [4.13, 9.15, 10.0], [3.78, 1.47, 2.07], [8.21, 6.6, 10.17], [8.12, 1.18, 9.16], [0.9, 7.66, 6.38], [9.29, 3.13, 10.44], [2.85, 5.05, 9.4], [8.94, 2.44, 4.73], [7.28, 8.79, 6.8], [9.99, 8.31, 10.05], [8.92, 0.04, 3.84], [0.66, 3.32, 5.35], [7.48, 0.76, 6.26], [3.82, 8.76, 5.48], [5.0, 10.51, 7.1], [9.34, 6.9, 7.39], [2.44, 6.35, 0.88], [1.81, 1.58, 4.14], [5.76, 1.46, 8.89], [2.19, 7.58, 9.12], [3.3, 2.32, 7.92], [7.27, 4.5, 5.69], [3.32, 9.75, 2.71], [8.78, 3.83, 8.06], [9.35, 7.68, 1.46], [4.91, 4.49, 2.85], [8.5, 1.85, 2.0], [1.48, 8.88, 0.68], [8.27, 9.84, 1.21], [9.46, 5.35, 1.22], [3.51, 6.95, 3.46], [4.09, 3.34, 0.05], [5.45, 6.93, 10.74], [4.2, 0.52, 4.81], [6.0, 1.03, 0.9], [0.27, 5.05, 7.36], [10.2, 1.45, 6.76], [10.27, 9.99, 5.63], [8.94, 9.99, 8.18]], "Si": [[10.6, 6.43, 6.51], [9.85, 9.44, 4.11], [7.27, 8.58, 5.17], [1.98, 6.29, 10.05], [8.03, 2.69, 3.36], [5.26, 8.01, 9.47], [4.92, 2.37, 7.87], [9.73, 6.77, 0.09], [1.1, 3.02, 3.78], [3.76, 10.3, 6.09]]}}, "density": {"method": "The volume that VASP's r²SCAN+rVV10 gave after the learned potential's quench.", "known_error": "It was 4% from the measured density (root mean square) in 45 oxide glasses and dense films.", "g_per_cm3": 6.96}, "thermal_conductivity": {"method": "Calculated by the harmonic theory of Allen and Feldman, in r²SCAN+rVV10 without spin, by our plane-wave PAW DFT code. That relaxed the cell's atoms again at its volume, to 0.003 eV/Å, and found its force constants by perturbation theory, at 500 eV and Γ. They were interpolated to 4×4×4 wavevectors, with the long-ranged forces of the Born charges. A mode's diffusivity sums its couplings to the others by the heat flux, and we gave that sum's delta function a Gaussian's standard deviation of 1.3 meV, which is four spacings of the lower half of the modes. The modes have Bose–Einstein statistics, and the structure is frozen at every temperature. Anharmonicity, the long free paths of sound waves, any electrons' heat and a film's interfaces are left out.", "known_error": "It usually reads low, and it failed its check on films. For about 55 bulk oxide glasses at room temperature, it gave a median 0.8 of the measured value, and 0.65 to 1.1 for eight in ten. About a quarter of those were measured as diffusivities, which we multiplied by our own heat capacities. For 19 oxide and nitride films the median was 0.8 too, but that range was 0.5 to 1.6, and it predicted the changes between one laboratory's films no better than assuming none. In–Zn and In–Ga–Zn oxides read 0.45 to 0.75, and no oxide of Hf or Zr could be checked. Other temperatures are nearly unchecked, and the cold values can be much lower still, as Si₃N₄'s was at 100 K.", "at_300_k_w_per_m_k": 0.697, "along_x_y_and_z_at_300_k_w_per_m_k": [0.747, 0.721, 0.622], "by_temperature_w_per_m_k": {"100 K": 0.321, "150 K": 0.452, "200 K": 0.556, "250 K": 0.636, "300 K": 0.697, "400 K": 0.777, "500 K": 0.825, "600 K": 0.855}}, "dielectric_response": {"method": "Perturbation theory in r²SCAN+rVV10 by our DFT code, on a shifted 2×2×2 mesh, with the ions' part from the harmonic modes at Γ. One soft mode can dominate that part in a cell.", "known_error": "These weren't themselves checked against measurements. In 356 oxide cells both constants were a median 2% above those of a method in VASP, whose static constant erred by about 25% against measured oxides. That one was 1.6 to 1.8 times too high for five of nine films with much La or Zr, and only 0.4 to 0.6 of the four highest measured constants, those of Nb₂O₅, SrTa₂O₆, LaLuO₃ and a bismuth borate.", "electronic_dielectric_constant": 4.29, "static_dielectric_constant": 13.9, "mean_born_charges_e": {"Al": 2.97, "Hf": 4.65, "N": -2.74, "O": -2.27, "Si": 3.34}}, "run_times": ["r²SCAN+rVV10 relaxation, perturbation theory with a field and Allen–Feldman sums in our DFT code (103 atoms): 718 s on 16 vCPUs (AMD EPYC)."]}